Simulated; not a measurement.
{"formula": "K3NdTb2S6", "space_group": "C2/m", "property": "band gap", "method": {"name": "HSE06, without phonons or spin–orbit coupling", "program": "our DFT code", "known_error": "In our tests on six semiconductors with 4f electrons in the core, HSE06's gap was narrower than the measured one, mostly an edge of absorption, by 0.35 eV on average and by up to 0.6."}, "notes": ["HSE06's band edges were sought on its k-mesh, at points where the ground state's bands lie at or near their edges, and where its own levels pointed to a narrower gap. So a place that symmetry doesn't fix is usually taken from those bands, and is only rough.", "Real 4f levels can lie within the gap, and absorb light below it.", "Coordinates of k are in the reciprocal axes of the conventional cell.", "The remaining notes are on the crystal's structure and ground state.", "Nd and Tb are calculated as trivalent, with their 4f electrons held in the core, so those moments and levels are left out. Their PAW files are pslibrary's, regenerated with an added f projector that was set by agreement with VASP."], "structure": {"cell": {"a": 7.07, "b": 12.246, "c": 7.649, "beta": 107.96}, "sites": [["K", "2a", 0, 0, 0], ["K", "4g", 0, 0.3345, 0], ["Nd", "2d", 0, 0.5, 0.5], ["Tb", "4h", 0, 0.1668, 0.5], ["S", "4i", 0.228, 0, 0.7068], ["S", "8j", 0.2395, 0.3295, 0.707]], "relaxed_in": "r²SCAN+rVV10", "starting_structure": "a calculated one from the Alexandria database"}, "values": {"band_gap_eV": 3.17, "gap_type": "indirect", "valence_top_at": "Γ", "conduction_bottom_at": "zone-boundary point k = (0, 1, 0)", "least_direct_gap_eV": 3.54, "least_direct_gap_at": "near k = (0, 0.89, 0)"}, "ground_state": {"method": "r²SCAN+rVV10", "program": "our DFT code", "energy_above_hull_meV_per_atom": 3, "band_gap_eV": 2.57, "magnetic_order_without_4f_moments": "none"}, "run_times": {"this_property": ["Our DFT code, HSE06 single point with band energies (12 atoms, 36 k-points, bands at 4 k-points): 2.7 min on 16 vCPUs (Intel Xeon)."]}}